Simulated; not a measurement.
{"formula": "MoS2", "space_group": "P6_3/mmc", "property": "point defect", "of": {"defect": "Ca on Mo's site"}, "method": {"name": "HSE06 supercell at one k-point, with the atoms relaxed from where r²SCAN+rVV10 left them after a search in PBEsol, and corrected for its size, with r²SCAN+rVV10's changes of energy in a larger supercell of 114 atoms", "program": "VASP 6.6.1, with our DFT code for the band gap and the permittivities, and pydefect 0.10.1 for the correction", "known_error": "This sort of defect wasn't checked systematically, but donors' levels deeper than 0.1 eV were 0.3 eV from measured ones on average, and anion vacancies' 0.5 eV; those tests had no larger supercell and no relaxation in the hybrid. This method failed a later check on impurities of many sorts, though it would have passed without the cases in Ge. It missed 11 of 52 measured levels, and we allowed at most a fifth. With each missed one put at a band edge, it was off by 17% of the gap on average, and a guess of mid-gap by 24%. That leaves out 54 more, which it hadn't settled or hadn't been run for. Of the 33 in hosts other than Ge it missed 2, and was off by 9%, against that guess's 24%."}, "notes": ["Charges from 0 to −2 were calculated, in a supercell of 54 atoms whose images lie 9.5 Å apart. There, at one mean-value k-point, away from Γ, VASP relaxed 13 defect structures with PBEsol, and then, with r²SCAN+rVV10, the best at each charge that the defect held. A relaxation stops, often at its first step in the second functional, once it is predicted to gain under 4 meV more in the first or 8 meV in the second, and that gain is counted. One that runs out of steps may have up to 50 meV left. The size correction (after Kumagai and Oba) uses a static permittivity of 5.8 to 14.8 by axis."], "caution": "Some of these results are doubtful; see the notes after them.", "values": {"host_band_gap_eV": 1.45, "stable_charges": [0, -1, -2], "further_charges_may_be_stable": true, "transition_levels": [{"charges": "0/-1", "above_valence_band_eV": 0.2, "below_conduction_band_eV": 1.26}, {"charges": "-1/-2", "above_valence_band_eV": 0.81, "below_conduction_band_eV": 0.64}], "capture_of_a_carrier": {"charge_before": -2, "captures": "hole", "zero_phonon_line_eV": 0.81, "relaxation_energy_eV": 0.03, "mean_phonon_energy_meV": null, "huang_rhys_factor": null, "classical_barrier_to_nonradiative_capture_eV": null, "emission_peak_if_radiative_eV": 0.78, "emission_width_at_300_K_eV": 0.1}}, "structure": {"cell": {"a": 3.173, "c": 12.435}, "sites": [["Mo", "2c", "1/3", "2/3", 0.25], ["S", "4f", "1/3", "2/3", 0.6249]], "relaxed_in": "r²SCAN+rVV10", "starting_structure": "a measured one from the Crystallography Open Database"}, "ground_state": {"method": "r²SCAN+rVV10", "program": "our DFT code", "energy_above_hull_meV_per_atom": 0, "magnetic_order": "none"}, "notes_on_the_results": {"notes": ["VASP then relaxed the perfect cell and three of the defect's structures in HSE06, on the same lattice but without dispersion forces. The perfect cell's atoms moved by up to 0.02 Å, which gained 0.19 eV, and the defect's structures were given the same moves beforehand. The valence-band top is the perfect cell's highest level, moved by r²SCAN's step from its k-point to the true top. The gap of 1.45 eV is HSE06's by our DFT code on r²SCAN's structure, less the 0.02 eV by which relaxing narrowed it at the cell's k-point.", "With r²SCAN+rVV10, VASP also relaxed the states that are stable or nearly so in a larger supercell, of 114 atoms whose images lie 13.8 Å apart, and corrected them likewise. That changed their energies by −0.37 eV at 0, −0.38 eV at −1 and −0.52 eV at −2. HSE06 wasn't run in that cell, and its energies at those charges are given the same changes. A still larger cell might move a level by up to as much again, either way.", "As the Fermi level rises through the gap, the defect's charge goes from 0 to −1, then −2. (0/−1) lies 0.20 eV above the valence-band top and 1.26 eV below the conduction-band bottom. (−1/−2) lies 0.81 eV above the valence-band top and 0.64 eV below the conduction-band bottom. No positive state was found to be stable in the gap.", "Counting from the valence-band top, the study from r²SCAN+rVV10's energies, in HSE06's gap of 1.47 eV on r²SCAN's structure, has (0/−1) at 0.27 eV; (−1/−2) at 0.74 eV.", "At a charge of −2, it has 6 S at 2.58 Å, where Mo had 6 S at 2.39 Å. At a charge of −1, with one unpaired electron and 87% of the atoms' spin on six Mo, it has 6 S at 2.58 to 2.60 Å, where Mo had 6 S at 2.39 Å. At a charge of 0, with two unpaired electrons and 88% of the atoms' spin on six Mo, it has 6 S at 2.59 Å, where Mo had 6 S at 2.39 Å.", "The defect's own relaxation in HSE06 gained 0.01 eV at 0, 0.01 eV at −1 and 0.01 eV at −2.", "At a charge of −2 the defect can capture a hole from the valence-band top, which frees 0.81 eV. The atoms then move, by 0.8 amu^½ Å in mass-weighted distance, and give 0.03 eV to phonons, so the emission peaks at 0.78 eV. They relax too little within the cell for the phonons' energy to be told from noise, but by a classical estimate the band is 0.10 eV wide at half its height at 300 K. As it came, that energy is 34 meV, for a Huang–Rhys factor of 1.0, which is only for information. The two states' parabolas cross 4.6 eV up, which is the classical barrier to capture without light. Any error in HSE06's gap passes into these energies. With so little relaxation the barrier can't be told from noise either. In our one test, HSE06 put the emission of C in GaN 0.6 eV too low.", "No run was made at a positive charge, since the search stops where PBEsol shows no level of the defect's own for more holes, so such a state isn't ruled out.", "No charge more negative than −2 was calculated, though it may reach one, so a level may be missing. This Ca has four valence electrons fewer than the Mo that it replaces, so the defect could take electrons as far as a charge of −4, and may well have further acceptor levels. Each charge's spin was chosen at a k-point that splits degenerate levels, and in PBEsol unless another came close there, so a higher one may be the true one. Only the nearest neighbours are listed, so longer bonds may be left out.", "In r²SCAN another spin lay about as low at a charge of −1 and −2. The hybrid wasn't run with that spin, so such a charge may be more stable than it seems here.", "The functionals r²SCAN+rVV10, HSE06 and DD-RSH-CAM agree that this defect can turn negative (an acceptor level), and that it is stable at a charge of 0, −1 and −2. A level counts here however deep it is, and needn't dope the crystal. Further charges may be stable in each. Of the levels that can be compared, (−1/−2) differs most: r²SCAN+rVV10, HSE06 and DD-RSH-CAM put it 50%, 56% and 54% of the way up their gaps, and differ by 6% of the gap. These results aren't independent: each hybrid starts from r²SCAN+rVV10's structures and spins and tries no other charge, and r²SCAN+rVV10 takes HSE06's band edges.", "Across a series of dopants on Mo's site in this crystal, r²SCAN+rVV10, HSE06 and DD-RSH-CAM agree on the trend of the levels that all three give as values. Among 20 dopants, 224 pairs of those levels have the same charges and lie at least 5% of the gap apart in some functional, and all three put 224 of these pairs in the same order. That leaves out any level that one of them doesn't settle, on which they may agree less. On whether a dopant can turn positive, negative, both or neither anywhere in the gap, they agree for 19 of the 20 whose stable charges all three give.", "The remaining notes are on the crystal's structure and ground state.", "At its size, the gap in r²SCAN+rVV10 is typically 20 to 40% too narrow, by our tests, and can be under half the real one."]}, "run_times": {"this_property": ["Our DFT code, r²SCAN single point, 2 runs (6 atoms): 4 s (98 k-points) and 9 s (432 k-points) on 4 vCPUs (Intel Xeon).", "Our DFT code, r²SCAN single point with band energies, 4 runs (6 atoms): from 7 s (98 k-points, bands at 8 k-points) to 11 s (98 k-points, bands at 79 k-points) on 4 vCPUs (Intel Xeon), summing to 34 s.", "Our DFT code, HSE06 single point with band energies (6 atoms, 243 k-points, bands at 4 k-points): 47 s on 16 vCPUs (Intel Xeon).", "Our DFT code, r²SCAN DFPT Γ-point phonons, permittivity and Born charges with their ground state (6 atoms, 243 k-points, further k-points of its own for the field's response): 12 s on 16 vCPUs (Intel Xeon).", "pydefect, finite-size charge corrections, 18 runs: 2 to 3 s each on 4 vCPUs, summing to 40 s.", "Its runs, timed or not, include those on the perfect crystal, and the semilocal search for the defect's structures."]}}